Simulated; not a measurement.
{"formula": "AgAl(SO4)2", "space_group": "C2/m", "property": "Bader charges", "method": {"name": "r²SCAN, with Bader's analysis of the density", "program": "our DFT code", "known_error": "In our tests on over 100 crystals, our DFT code's and VASP's mean charges of an element differed by 0.01 e in the median, and by about 0.3 e at most, in perchlorates, where our DFT code's match a calculation with all the electrons."}, "notes": ["Sites are numbered by element in the order of the structure's list, and are given only where an element's atoms differ by 0.05 e or more.", "A Bader charge is not an oxidation state: in a salt it's usually smaller, and in an alloy it also counts how the atoms share the space.", "Our own script averages the atoms' charges, and gives any maximum of the density on a bond between two like atoms of a non-metal or metalloid to those atoms.", "The remaining notes are on the crystal's structure and ground state.", "r²SCAN puts Cu's and Ag's filled d levels too high, so such a compound's gap is typically 0.8 to 1.5 eV too narrow, and can close."], "structure": {"cell": {"a": 7.917, "b": 5.048, "c": 7.249, "beta": 88.93}, "sites": [["Ag", "2a", 0, 0, 0], ["Al", "2c", 0, 0, 0.5], ["S", "4i", 0.3564, 0, 0.29], ["O", "4i", 0.2275, 0, 0.4394], ["O", "4i", 0.2888, 0, 0.1065], ["O", "8j", 0.0347, 0.2613, 0.6851]], "relaxed_in": "r²SCAN", "starting_structure": "a calculated one, made by putting other elements into a structure from the Materials Project or the Crystallography Open Database and relaxing it with the learned potential PET-OMat"}, "values": {"mean_charges_e": {"Ag": 0.81, "Al": 2.63, "S": 4.13, "O": -1.46}, "charges_of_unlike_sites_e": {"O1": -1.5, "O2": -1.39, "O3": -1.48}, "mean_basin_volumes_Å3": {"Ag": 19.6, "Al": 3.2, "S": 3.4, "O": 14.2}}, "ground_state": {"method": "r²SCAN", "program": "our DFT code", "energy_above_hull_meV_per_atom": 5, "magnetic_order": "none"}, "run_times": {"this_property": ["Our DFT code, r²SCAN single point with Bader charges (12 atoms, 288 k-points): 25 s on 4 vCPUs (AMD EPYC)."]}}